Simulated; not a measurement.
{"material": "amorphous Ta₀.₉Sn₀.₁O₂.₄₅ on GaN", "family": "amorphous insulators on GaN and silicon carbide", "design": {"channel": "GaN", "host": "Ta", "guest": "Sn", "share": 0.1, "nitrogen": 0}, "what": "one periodic stack of amorphous Ta₀.₉Sn₀.₁O₂.₄₅ and GaN(0001), with two interfaces", "formula": "Ga120Sn3Ta28H18N120O85", "method": "Quenched from the melt with the learned potential PET-MAD, and partly relaxed in r²SCAN with the channel's inner planes held. The barriers use this stack's line-up, HSE06 edges for the channel, and dielectric-dependent PBE0 edges for the vibrating glass. The channel is two mirrored halves, whose backs are capped with hydrogen and face each other across a gap.", "check_against_measurements": {"summary": "Barriers for holes were compared with 18 photoemission values from three groups, mostly of simple oxides on GaN. A change of insulator within one group's values was 0.63 eV off, against 1.03 eV for predicting no change, but among the metal oxides alone it was hardly better than predicting no change. Barriers for electrons failed the same check (1.6 eV off, no better than no change), and oxynitrides, the interface's own dipole and the other properties are unchecked.", "properties": {"barrier for holes": {"bar": "missed, with an error in a change of 0.63 eV, where 0.5 was allowed and predicting no change gives 1.03", "least_change_taken_as_resolved": "0.65 eV"}}, "failed": {"barrier for electrons": "an error in a change of 1.63 eV, against a bar of 0.50 and 1.60 for predicting no change"}}, "known_limit": "Against 12 measured cases on GaN and SiC, ten of this method's conduction edges were within about 0.8 eV, as often high as low. MgO's was about 3 eV too low, and that of an oxide of Al and Ti 1.5 eV too high. So a change in the barrier for electrons between insulators was no better than predicting none.", "caveats": ["By our own rule, a cell is partly crystallised if its cations' strongest Bragg peak is over half a perfect crystal's. Glassy ones have 0.15 to 0.4 of it, and some lie between.", "The hybrid's gaps of these glasses can miss those of real films by about 2 eV either way. Silica's is 9.9 eV against a measured 8.9 (Afanas'ev and Stesmans, 2000), and MgO's barriers on GaN are 2.3 eV for holes and 0.1 for electrons, against a measured 1.2 and 2.8 (Supardan and colleagues, 2019)."], "against_photoemission": "This very pair wasn't compared. In the check's Ta₂O₅ on GaN, the insulator's conduction edge over the channel's valence edge is 0.78 eV above one group's measured value, and the barrier for holes is 0.44 eV above one group's measured value. This design may miss by another amount.", "quench_ps": 13.8, "partly_crystallised": false, "strongest_bragg_peak_of_the_cations": 0.232, "barriers_ev": {"electrons": 0.833, "holes": 1.671}, "r2scan_gap_at_one_k_point_ev": 2.43, "largest_force_left_ev_angstrom": 0.116, "structure_from_learned_potential": {"lattice_angstrom": [[9.567, 5.524, 0.0], [-9.567, 5.524, 0.0], [0.0, 0.0, 46.694]], "sites_fractional": [["Ga", 0.9985, 0.5005, 0.6009], ["Ga", 0.1642, 0.8377, 0.6013], ["Ga", 0.9974, 0.0003, 0.5979], ["Ga", 0.1671, 0.3359, 0.6007], ["Ga", 0.333, 0.6689, 0.5994], ["Ga", 0.3372, 0.1707, 0.6014], ["Ga", 0.4965, 0.5024, 0.6017], ["Ga", 0.6657, 0.831, 0.6035], ["Ga", 0.5033, 0.0008, 0.5999], ["Ga", 0.6665, 0.3298, 0.6011], ["Ga", 0.8335, 0.6646, 0.5997], ["Ga", 0.8368, 0.1687, 0.6007], ["N", 0.1645, 0.6695, 0.5879], ["N", 0.3357, 0.0024, 0.5878], ["N", 0.169, 0.1695, 0.5874], ["N", 0.3316, 0.5005, 0.5864], ["N", 0.5025, 0.8338, 0.5872], ["N", 0.504, 0.3385, 0.5875], ["N", 0.6657, 0.6663, 0.588], ["N", 0.8274, 0.9986, 0.5872], ["N", 0.6696, 0.1675, 0.5864], ["N", 0.8319, 0.4966, 0.5866], ["N", 0.997, 0.8323, 0.5858], ["N", 0.0011, 0.335, 0.5868], ["Ga", 0.166, 0.667, 0.5457], ["Ga", 0.3337, 0.0005, 0.5457], ["Ga", 0.1677, 0.1678, 0.5454], ["Ga", 0.3333, 0.4997, 0.5451], ["Ga", 0.5013, 0.8336, 0.5455], ["Ga", 0.5011, 0.3346, 0.5457], ["Ga", 0.6663, 0.6668, 0.5459], ["Ga", 0.8312, 0.9993, 0.5454], ["Ga", 0.6675, 0.1673, 0.5451], ["Ga", 0.8329, 0.499, 0.5452], ["Ga", 0.9996, 0.8326, 0.5447], ["Ga", 0.0001, 0.3335, 0.5453], ["N", 0.0, 0.5, 0.5315], ["N", 0.1667, 0.8333, 0.5315], ["N", 0.0, 0.0, 0.5315], ["N", 0.1667, 0.3333, 0.5315], ["N", 0.3333, 0.6667, 0.5315], ["N", 0.3333, 0.1667, 0.5315], ["N", 0.5, 0.5, 0.5315], ["N", 0.6667, 0.8333, 0.5315], ["N", 0.5, 0.0, 0.5315], ["N", 0.6667, 0.3333, 0.5315], ["N", 0.8333, 0.6667, 0.5315], ["N", 0.8333, 0.1667, 0.5315], ["Ga", 0.0, 0.5, 0.4896], ["Ga", 0.1667, 0.8333, 0.4896], ["Ga", 0.0, 0.0, 0.4896], ["Ga", 0.1667, 0.3333, 0.4896], ["Ga", 0.3333, 0.6667, 0.4896], ["Ga", 0.3333, 0.1667, 0.4896], ["Ga", 0.5, 0.5, 0.4896], ["Ga", 0.6667, 0.8333, 0.4896], ["Ga", 0.5, 0.0, 0.4896], ["Ga", 0.6667, 0.3333, 0.4896], ["Ga", 0.8333, 0.6667, 0.4896], ["Ga", 0.8333, 0.1667, 0.4896], ["N", 0.1667, 0.6667, 0.4759], ["N", 0.3333, 1.0, 0.4759], ["N", 0.1667, 0.1667, 0.4759], ["N", 0.3333, 0.5, 0.4759], ["N", 0.5, 0.8333, 0.4759], ["N", 0.5, 0.3333, 0.4759], ["N", 0.6667, 0.6667, 0.4759], ["N", 0.8333, 1.0, 0.4759], ["N", 0.6667, 0.1667, 0.4759], ["N", 0.8333, 0.5, 0.4759], ["N", 0.0, 0.8333, 0.4759], ["N", 1.0, 0.3333, 0.4759], ["Ga", 0.1667, 0.6667, 0.434], ["Ga", 0.3333, 1.0, 0.434], ["Ga", 0.1667, 0.1667, 0.434], ["Ga", 0.3333, 0.5, 0.434], ["Ga", 0.5, 0.8333, 0.434], ["Ga", 0.5, 0.3333, 0.434], ["Ga", 0.6667, 0.6667, 0.434], ["Ga", 0.8333, 1.0, 0.434], ["Ga", 0.6667, 0.1667, 0.434], ["Ga", 0.8333, 0.5, 0.434], ["Ga", 0.0, 0.8333, 0.434], ["Ga", 1.0, 0.3333, 0.434], ["N", 0.0, 0.5, 0.4203], ["N", 0.1667, 0.8333, 0.4203], ["N", 0.0, 0.0, 0.4203], ["N", 0.1667, 0.3333, 0.4203], ["N", 0.3333, 0.6667, 0.4203], ["N", 0.3333, 0.1667, 0.4203], ["N", 0.5, 0.5, 0.4203], ["N", 0.6667, 0.8333, 0.4203], ["N", 0.5, 0.0, 0.4203], ["N", 0.6667, 0.3333, 0.4203], ["N", 0.8333, 0.6667, 0.4203], ["N", 0.8333, 0.1667, 0.4203], ["Ga", 0.0, 0.5, 0.3784], ["Ga", 0.1667, 0.8333, 0.3784], ["Ga", 0.0, 0.0, 0.3784], ["Ga", 0.1667, 0.3333, 0.3784], ["Ga", 0.3333, 0.6667, 0.3784], ["Ga", 0.3333, 0.1667, 0.3784], ["Ga", 0.5, 0.5, 0.3784], ["Ga", 0.6667, 0.8333, 0.3784], ["Ga", 0.5, 0.0, 0.3784], ["Ga", 0.6667, 0.3333, 0.3784], ["Ga", 0.8333, 0.6667, 0.3784], ["Ga", 0.8333, 0.1667, 0.3784], ["N", 0.1667, 0.6667, 0.3647], ["N", 0.3333, 1.0, 0.3647], ["N", 0.1667, 0.1667, 0.3647], ["N", 0.3333, 0.5, 0.3647], ["N", 0.5, 0.8333, 0.3647], ["N", 0.5, 0.3333, 0.3647], ["N", 0.6667, 0.6667, 0.3647], ["N", 0.8333, 1.0, 0.3647], ["N", 0.6667, 0.1667, 0.3647], ["N", 0.8333, 0.5, 0.3647], ["N", 0.0, 0.8333, 0.3647], ["N", 1.0, 0.3333, 0.3647], ["H", 0.3333, 1.0, 0.3428], ["H", 0.1667, 0.1667, 0.3428], ["H", 0.3333, 0.5, 0.3428], ["H", 0.5, 0.8333, 0.3428], ["H", 0.6667, 0.6667, 0.3428], ["H", 0.6667, 0.1667, 0.3428], ["H", 0.8333, 0.5, 0.3428], ["H", 0.0, 0.8333, 0.3428], ["H", 1.0, 0.3333, 0.3428], ["Ga", 0.9974, 0.5031, 0.0015], ["Ga", 0.1617, 0.8348, 0.0005], ["Ga", 0.9981, 0.0003, 0.9998], ["Ga", 0.165, 0.3351, 0.0004], ["Ga", 0.3282, 0.6675, 0.0024], ["Ga", 0.3301, 0.1677, 0.9999], ["Ga", 0.5, 0.5034, 0.0], ["Ga", 0.6636, 0.8347, 0.9984], ["Ga", 0.4922, 0.9995, 0.9999], ["Ga", 0.6655, 0.3359, 0.0003], ["Ga", 0.8313, 0.6682, 0.9997], ["Ga", 0.8339, 0.1704, 0.9999], ["N", 0.1615, 0.6691, 0.0154], ["N", 0.3277, 0.0011, 0.0142], ["N", 0.1629, 0.1685, 0.0138], ["N", 0.3311, 0.5008, 0.0141], ["N", 0.4988, 0.8355, 0.0133], ["N", 0.4986, 0.3348, 0.0139], ["N", 0.6658, 0.6708, 0.0131], ["N", 0.83, 0.001, 0.0128], ["N", 0.6637, 0.1662, 0.0127], ["N", 0.8311, 0.5023, 0.0145], ["N", 0.9954, 0.8334, 0.0144], ["N", 0.0005, 0.3373, 0.0143], ["Ga", 0.1656, 0.6671, 0.0562], ["Ga", 0.3323, 1.0, 0.0556], ["Ga", 0.1662, 0.1667, 0.0554], ["Ga", 0.3331, 0.4997, 0.0557], ["Ga", 0.5007, 0.8341, 0.0553], ["Ga", 0.4999, 0.3334, 0.0553], ["Ga", 0.667, 0.6675, 0.0551], ["Ga", 0.833, 0.9998, 0.0549], ["Ga", 0.6664, 0.1667, 0.055], ["Ga", 0.8333, 0.5007, 0.0558], ["Ga", 0.9995, 0.833, 0.0556], ["Ga", 0.0006, 0.3341, 0.0558], ["N", 0.0, 0.5, 0.0693], ["N", 0.1667, 0.8333, 0.0693], ["N", 0.0, 0.0, 0.0693], ["N", 0.1667, 0.3333, 0.0693], ["N", 0.3333, 0.6667, 0.0693], ["N", 0.3333, 0.1667, 0.0693], ["N", 0.5, 0.5, 0.0693], ["N", 0.6667, 0.8333, 0.0693], ["N", 0.5, 0.0, 0.0693], ["N", 0.6667, 0.3333, 0.0693], ["N", 0.8333, 0.6667, 0.0693], ["N", 0.8333, 0.1667, 0.0693], ["Ga", 0.0, 0.5, 0.1112], ["Ga", 0.1667, 0.8333, 0.1112], ["Ga", 0.0, 0.0, 0.1112], ["Ga", 0.1667, 0.3333, 0.1112], ["Ga", 0.3333, 0.6667, 0.1112], ["Ga", 0.3333, 0.1667, 0.1112], ["Ga", 0.5, 0.5, 0.1112], ["Ga", 0.6667, 0.8333, 0.1112], ["Ga", 0.5, 0.0, 0.1112], ["Ga", 0.6667, 0.3333, 0.1112], ["Ga", 0.8333, 0.6667, 0.1112], ["Ga", 0.8333, 0.1667, 0.1112], ["N", 0.1667, 0.6667, 0.125], ["N", 0.3333, 1.0, 0.125], ["N", 0.1667, 0.1667, 0.125], ["N", 0.3333, 0.5, 0.125], ["N", 0.5, 0.8333, 0.125], ["N", 0.5, 0.3333, 0.125], ["N", 0.6667, 0.6667, 0.125], ["N", 0.8333, 1.0, 0.125], ["N", 0.6667, 0.1667, 0.125], ["N", 0.8333, 0.5, 0.125], ["N", 0.0, 0.8333, 0.125], ["N", 1.0, 0.3333, 0.125], ["Ga", 0.1667, 0.6667, 0.1669], ["Ga", 0.3333, 1.0, 0.1669], ["Ga", 0.1667, 0.1667, 0.1669], ["Ga", 0.3333, 0.5, 0.1669], ["Ga", 0.5, 0.8333, 0.1669], ["Ga", 0.5, 0.3333, 0.1669], ["Ga", 0.6667, 0.6667, 0.1669], ["Ga", 0.8333, 1.0, 0.1669], ["Ga", 0.6667, 0.1667, 0.1669], ["Ga", 0.8333, 0.5, 0.1669], ["Ga", 0.0, 0.8333, 0.1669], ["Ga", 1.0, 0.3333, 0.1669], ["N", 0.0, 0.5, 0.1806], ["N", 0.1667, 0.8333, 0.1806], ["N", 0.0, 0.0, 0.1806], ["N", 0.1667, 0.3333, 0.1806], ["N", 0.3333, 0.6667, 0.1806], ["N", 0.3333, 0.1667, 0.1806], ["N", 0.5, 0.5, 0.1806], ["N", 0.6667, 0.8333, 0.1806], ["N", 0.5, 0.0, 0.1806], ["N", 0.6667, 0.3333, 0.1806], ["N", 0.8333, 0.6667, 0.1806], ["N", 0.8333, 0.1667, 0.1806], ["Ga", 0.0, 0.5, 0.2225], ["Ga", 0.1667, 0.8333, 0.2225], ["Ga", 0.0, 0.0, 0.2225], ["Ga", 0.1667, 0.3333, 0.2225], ["Ga", 0.3333, 0.6667, 0.2225], ["Ga", 0.3333, 0.1667, 0.2225], ["Ga", 0.5, 0.5, 0.2225], ["Ga", 0.6667, 0.8333, 0.2225], ["Ga", 0.5, 0.0, 0.2225], ["Ga", 0.6667, 0.3333, 0.2225], ["Ga", 0.8333, 0.6667, 0.2225], ["Ga", 0.8333, 0.1667, 0.2225], ["N", 0.1667, 0.6667, 0.2362], ["N", 0.3333, 1.0, 0.2362], ["N", 0.1667, 0.1667, 0.2362], ["N", 0.3333, 0.5, 0.2362], ["N", 0.5, 0.8333, 0.2362], ["N", 0.5, 0.3333, 0.2362], ["N", 0.6667, 0.6667, 0.2362], ["N", 0.8333, 1.0, 0.2362], ["N", 0.6667, 0.1667, 0.2362], ["N", 0.8333, 0.5, 0.2362], ["N", 0.0, 0.8333, 0.2362], ["N", 1.0, 0.3333, 0.2362], ["H", 0.3333, 1.0, 0.258], ["H", 0.1667, 0.1667, 0.258], ["H", 0.3333, 0.5, 0.258], ["H", 0.5, 0.8333, 0.258], ["H", 0.6667, 0.6667, 0.258], ["H", 0.6667, 0.1667, 0.258], ["H", 0.8333, 0.5, 0.258], ["H", 0.0, 0.8333, 0.258], ["H", 1.0, 0.3333, 0.258], ["O", 0.5666, 0.1012, 0.6965], ["O", 0.8311, 0.3298, 0.683], ["Ta", 0.7001, 0.8279, 0.6824], ["O", 0.8343, 0.66, 0.9597], ["Ta", 0.4791, 0.0185, 0.9225], ["O", 0.8587, 0.1913, 0.6411], ["O", 0.7318, 0.9973, 0.8162], ["Ta", 0.5351, 0.0487, 0.7361], ["O", 0.8541, 0.6548, 0.7458], ["O", 0.9978, 0.4457, 0.8613], ["O", 0.1786, 0.1324, 0.8023], ["O", 0.7304, 0.7993, 0.8499], ["O", 0.3236, 0.1763, 0.9611], ["O", 0.8423, 0.6342, 0.6382], ["Ta", 0.1863, 0.5814, 0.7722], ["O", 0.5388, 0.023, 0.78], ["O", 0.1698, 0.5174, 0.6829], ["O", 0.4918, 0.6824, 0.6935], ["O", 0.6577, 0.0421, 0.9258], ["Sn", 0.247, 0.0806, 0.7168], ["Ta", 0.4778, 0.688, 0.7418], ["O", 0.9402, 0.1303, 0.7618], ["O", 0.4813, 0.9726, 0.88], ["O", 0.6957, 0.3685, 0.9618], ["Ta", 0.7275, 0.638, 0.8386], ["O", 0.1809, 0.9292, 0.8316], ["Ta", 0.1717, 0.6779, 0.9377], ["O", 0.2881, 0.6705, 0.9649], ["O", 0.5863, 0.4745, 0.8537], ["Ta", 0.017, 0.3573, 0.6658], ["O", 0.3274, 0.8176, 0.9162], ["O", 0.2038, 0.741, 0.8683], ["O", 0.4881, 0.8657, 0.7302], ["O", 0.1493, 0.6974, 0.75], ["Ta", 0.064, 0.0577, 0.7694], ["O", 0.9945, 0.5018, 0.9607], ["Ta", 0.5513, 0.8879, 0.7996], ["O", 0.9421, 0.6057, 0.6934], ["O", 0.0132, 0.013, 0.8542], ["Ta", 0.1468, 0.4179, 0.8443], ["O", 0.3454, 0.6697, 0.6382], ["O", 0.8962, 0.8845, 0.7814], ["O", 0.2879, 0.5473, 0.7414], ["Ta", 0.2043, 0.1169, 0.8418], ["O", 0.1646, 0.451, 0.8053], ["Sn", 0.3515, 0.3441, 0.9426], ["O", 0.975, 0.4801, 0.6411], ["O", 0.3853, 0.7172, 0.78], ["Ta", 0.0511, 0.9257, 0.6637], ["O", 0.4574, 0.8203, 0.8354], ["O", 0.9818, 0.996, 0.6364], ["O", 0.1556, 0.3621, 0.6403], ["Ta", 0.0074, 0.8589, 0.9332], ["O", 0.1478, 0.8689, 0.6389], ["O", 0.3983, 0.3597, 0.902], ["O", 0.1338, 0.8127, 0.961], ["O", 0.6775, 0.3084, 0.6413], ["O", 0.5348, 0.7638, 0.8985], ["O", 0.8617, 0.3687, 0.9152], ["Ta", 0.8195, 0.4991, 0.6651], ["O", 0.4548, 0.9988, 0.9617], ["O", 0.7338, 0.1932, 0.7414], ["Ta", 0.5305, 0.3232, 0.8834], ["O", 0.9884, 0.2427, 0.9034], ["O", 0.0045, 0.978, 0.9615], ["O", 0.1282, 0.6635, 0.8066], ["O", 0.5521, 0.0212, 0.6382], ["O", 0.332, 0.3924, 0.6867], ["Ta", 0.8119, 0.5049, 0.9359], ["O", 0.9977, 0.2529, 0.7016], ["Ta", 0.0126, 0.3417, 0.9369], ["O", 0.5502, 0.5755, 0.7542], ["O", 0.7319, 0.0072, 0.6838], ["O", 0.4252, 0.2216, 0.6995], ["O", 0.4937, 0.5109, 0.9612], ["O", 0.884, 0.2074, 0.9621], ["O", 0.498, 0.1906, 0.9136], ["O", 0.7031, 0.7919, 0.7257], ["Ta", 0.7486, 0.7236, 0.7615], ["O", 0.644, 0.4685, 0.6787], ["Sn", 0.035, 0.7413, 0.7251], ["O", 0.9937, 0.6685, 0.9191], ["Ta", 0.6815, 0.1434, 0.6638], ["O", 0.6302, 0.8171, 0.7734], ["O", 0.9382, 0.215, 0.8447], ["Ta", 0.9213, 0.2519, 0.7374], ["O", 0.0139, 0.4188, 0.7563], ["O", 0.4603, 0.4983, 0.6411], ["O", 0.2969, 0.5706, 0.8606], ["O", 0.3705, 0.2098, 0.6395], ["Ta", 0.0991, 0.7419, 0.8383], ["Ta", 0.6919, 0.8865, 0.9205], ["O", 0.8713, 0.8257, 0.6833], ["O", 0.1409, 0.9668, 0.9092], ["Ta", 0.4506, 0.3385, 0.6694], ["Ta", 0.3459, 0.5543, 0.667], ["O", 0.6583, 0.8377, 0.9583], ["O", 0.1925, 0.1881, 0.7435], ["O", 0.9051, 0.6639, 0.8469], ["O", 0.1732, 0.3418, 0.9583], ["O", 0.6905, 0.2786, 0.87], ["O", 0.207, 0.2869, 0.8501], ["O", 0.3852, 0.1873, 0.8575], ["O", 0.3758, 0.053, 0.7431], ["O", 0.8416, 0.8565, 0.9134], ["Ta", 0.8542, 0.2773, 0.8785], ["Ta", 0.8424, 0.0129, 0.8484], ["O", 0.707, 0.624, 0.8], ["O", 0.7641, 0.0394, 0.8807], ["O", 0.1444, 0.0957, 0.6825], ["O", 0.0892, 0.9298, 0.7458], ["O", 0.6863, 0.4768, 0.9067], ["Ta", 0.3967, 0.781, 0.8743], ["O", 0.1606, 0.8829, 0.6971], ["O", 0.6655, 0.8037, 0.6432], ["O", 0.1501, 0.5197, 0.918]]}, "structure_after_r2scan": {"lattice_angstrom": [[9.567, 5.524, 0.0], [-9.567, 5.524, 0.0], [0.0, 0.0, 46.694]], "sites_fractional": [["Ga", 0.9989, 0.4989, 0.6007], ["Ga", 0.1653, 0.8366, 0.6011], ["Ga", 0.9987, 0.9993, 0.5981], ["Ga", 0.1674, 0.3344, 0.6005], ["Ga", 0.334, 0.6678, 0.5995], ["Ga", 0.3377, 0.1696, 0.6013], ["Ga", 0.4971, 0.5008, 0.6014], ["Ga", 0.6668, 0.8296, 0.6033], ["Ga", 0.504, 0.0, 0.6002], ["Ga", 0.667, 0.3285, 0.6011], ["Ga", 0.8344, 0.6635, 0.5996], ["Ga", 0.8372, 0.1674, 0.6007], ["N", 0.1653, 0.6683, 0.588], ["N", 0.3368, 0.0017, 0.5878], ["N", 0.1698, 0.1686, 0.5874], ["N", 0.3322, 0.4995, 0.5864], ["N", 0.5035, 0.8331, 0.5874], ["N", 0.5046, 0.3373, 0.5875], ["N", 0.6665, 0.6652, 0.5879], ["N", 0.8289, 0.9977, 0.5874], ["N", 0.6705, 0.1666, 0.5866], ["N", 0.8323, 0.4952, 0.5866], ["N", 0.998, 0.8315, 0.5858], ["N", 0.0014, 0.3339, 0.5867], ["Ga", 0.1661, 0.6669, 0.5456], ["Ga", 0.334, 0.0004, 0.5457], ["Ga", 0.1678, 0.1677, 0.5453], ["Ga", 0.3333, 0.4996, 0.545], ["Ga", 0.5014, 0.8337, 0.5455], ["Ga", 0.5012, 0.3345, 0.5457], ["Ga", 0.6664, 0.6667, 0.5458], ["Ga", 0.8315, 0.9993, 0.5455], ["Ga", 0.6675, 0.1672, 0.5452], ["Ga", 0.8329, 0.4988, 0.5452], ["Ga", 0.9997, 0.8326, 0.5447], ["Ga", 0.0001, 0.3334, 0.5452], ["N", 0.0, 0.5, 0.5315], ["N", 0.1667, 0.8333, 0.5315], ["N", 0.0, 0.0, 0.5315], ["N", 0.1667, 0.3333, 0.5315], ["N", 0.3333, 0.6667, 0.5315], ["N", 0.3333, 0.1667, 0.5315], ["N", 0.5, 0.5, 0.5315], ["N", 0.6667, 0.8333, 0.5315], ["N", 0.5, 0.0, 0.5315], ["N", 0.6667, 0.3333, 0.5315], ["N", 0.8333, 0.6667, 0.5315], ["N", 0.8333, 0.1667, 0.5315], ["Ga", 0.0, 0.5, 0.4896], ["Ga", 0.1667, 0.8333, 0.4896], ["Ga", 0.0, 0.0, 0.4896], ["Ga", 0.1667, 0.3333, 0.4896], ["Ga", 0.3333, 0.6667, 0.4896], ["Ga", 0.3333, 0.1667, 0.4896], ["Ga", 0.5, 0.5, 0.4896], ["Ga", 0.6667, 0.8333, 0.4896], ["Ga", 0.5, 0.0, 0.4896], ["Ga", 0.6667, 0.3333, 0.4896], ["Ga", 0.8333, 0.6667, 0.4896], ["Ga", 0.8333, 0.1667, 0.4896], ["N", 0.1667, 0.6667, 0.4759], ["N", 0.3333, 1.0, 0.4759], ["N", 0.1667, 0.1667, 0.4759], ["N", 0.3333, 0.5, 0.4759], ["N", 0.5, 0.8333, 0.4759], ["N", 0.5, 0.3333, 0.4759], ["N", 0.6667, 0.6667, 0.4759], ["N", 0.8333, 1.0, 0.4759], ["N", 0.6667, 0.1667, 0.4759], ["N", 0.8333, 0.5, 0.4759], ["N", 0.0, 0.8333, 0.4759], ["N", 1.0, 0.3333, 0.4759], ["Ga", 0.1667, 0.6667, 0.434], ["Ga", 0.3333, 1.0, 0.434], ["Ga", 0.1667, 0.1667, 0.434], ["Ga", 0.3333, 0.5, 0.434], ["Ga", 0.5, 0.8333, 0.434], ["Ga", 0.5, 0.3333, 0.434], ["Ga", 0.6667, 0.6667, 0.434], ["Ga", 0.8333, 1.0, 0.434], ["Ga", 0.6667, 0.1667, 0.434], ["Ga", 0.8333, 0.5, 0.434], ["Ga", 0.0, 0.8333, 0.434], ["Ga", 1.0, 0.3333, 0.434], ["N", 0.0, 0.5, 0.4203], ["N", 0.1667, 0.8333, 0.4203], ["N", 0.0, 0.0, 0.4203], ["N", 0.1667, 0.3333, 0.4203], ["N", 0.3333, 0.6667, 0.4203], ["N", 0.3333, 0.1667, 0.4203], ["N", 0.5, 0.5, 0.4203], ["N", 0.6667, 0.8333, 0.4203], ["N", 0.5, 0.0, 0.4203], ["N", 0.6667, 0.3333, 0.4203], ["N", 0.8333, 0.6667, 0.4203], ["N", 0.8333, 0.1667, 0.4203], ["Ga", 0.0, 0.5, 0.3784], ["Ga", 0.1667, 0.8333, 0.3784], ["Ga", 0.0, 0.0, 0.3784], ["Ga", 0.1667, 0.3333, 0.3784], ["Ga", 0.3333, 0.6667, 0.3784], ["Ga", 0.3333, 0.1667, 0.3784], ["Ga", 0.5, 0.5, 0.3784], ["Ga", 0.6667, 0.8333, 0.3784], ["Ga", 0.5, 0.0, 0.3784], ["Ga", 0.6667, 0.3333, 0.3784], ["Ga", 0.8333, 0.6667, 0.3784], ["Ga", 0.8333, 0.1667, 0.3784], ["N", 0.1667, 0.6667, 0.3647], ["N", 0.3333, 1.0, 0.3647], ["N", 0.1667, 0.1667, 0.3647], ["N", 0.3333, 0.5, 0.3647], ["N", 0.5, 0.8333, 0.3647], ["N", 0.5, 0.3333, 0.3647], ["N", 0.6667, 0.6667, 0.3647], ["N", 0.8333, 1.0, 0.3647], ["N", 0.6667, 0.1667, 0.3647], ["N", 0.8333, 0.5, 0.3647], ["N", 0.0, 0.8333, 0.3647], ["N", 1.0, 0.3333, 0.3647], ["H", 0.3333, 1.0, 0.3428], ["H", 0.1667, 0.1667, 0.3428], ["H", 0.3333, 0.5, 0.3428], ["H", 0.5, 0.8333, 0.3428], ["H", 0.6667, 0.6667, 0.3428], ["H", 0.6667, 0.1667, 0.3428], ["H", 0.8333, 0.5, 0.3428], ["H", 0.0, 0.8333, 0.3428], ["H", 1.0, 0.3333, 0.3428], ["Ga", 0.9995, 0.5014, 0.0014], ["Ga", 0.164, 0.8331, 0.0006], ["Ga", 0.9999, 0.9983, 0.9994], ["Ga", 0.1668, 0.3331, 0.0003], ["Ga", 0.3307, 0.6664, 0.0025], ["Ga", 0.3327, 0.1657, 0.9998], ["Ga", 0.5014, 0.5015, 0.9998], ["Ga", 0.6658, 0.8323, 0.9988], ["Ga", 0.4956, 0.9989, 0.0], ["Ga", 0.6677, 0.3344, 0.0003], ["Ga", 0.8332, 0.6665, 0.0003], ["Ga", 0.8354, 0.1689, 0.9999], ["N", 0.1634, 0.6676, 0.0152], ["N", 0.3302, 0.9994, 0.014], ["N", 0.165, 0.1668, 0.0135], ["N", 0.3327, 0.499, 0.0139], ["N", 0.5009, 0.8343, 0.0134], ["N", 0.5009, 0.3335, 0.0136], ["N", 0.667, 0.6677, 0.0134], ["N", 0.8326, 0.0, 0.0126], ["N", 0.6663, 0.1657, 0.0128], ["N", 0.8335, 0.5005, 0.0145], ["N", 0.9981, 0.8326, 0.0143], ["N", 0.0027, 0.3358, 0.0141], ["Ga", 0.1657, 0.667, 0.0562], ["Ga", 0.3326, 0.9999, 0.0556], ["Ga", 0.1663, 0.1665, 0.0553], ["Ga", 0.3332, 0.4993, 0.0557], ["Ga", 0.5009, 0.8341, 0.0554], ["Ga", 0.5002, 0.3334, 0.0553], ["Ga", 0.6668, 0.6669, 0.0553], ["Ga", 0.8334, 0.9998, 0.0549], ["Ga", 0.6667, 0.1666, 0.0551], ["Ga", 0.8334, 0.5004, 0.0558], ["Ga", 0.9998, 0.8331, 0.0556], ["Ga", 0.0008, 0.3339, 0.0558], ["N", 0.0, 0.5, 0.0693], ["N", 0.1667, 0.8333, 0.0693], ["N", 0.0, 0.0, 0.0693], ["N", 0.1667, 0.3333, 0.0693], ["N", 0.3333, 0.6667, 0.0693], ["N", 0.3333, 0.1667, 0.0693], ["N", 0.5, 0.5, 0.0693], ["N", 0.6667, 0.8333, 0.0693], ["N", 0.5, 0.0, 0.0693], ["N", 0.6667, 0.3333, 0.0693], ["N", 0.8333, 0.6667, 0.0693], ["N", 0.8333, 0.1667, 0.0693], ["Ga", 0.0, 0.5, 0.1112], ["Ga", 0.1667, 0.8333, 0.1112], ["Ga", 0.0, 0.0, 0.1112], ["Ga", 0.1667, 0.3333, 0.1112], ["Ga", 0.3333, 0.6667, 0.1112], ["Ga", 0.3333, 0.1667, 0.1112], ["Ga", 0.5, 0.5, 0.1112], ["Ga", 0.6667, 0.8333, 0.1112], ["Ga", 0.5, 0.0, 0.1112], ["Ga", 0.6667, 0.3333, 0.1112], ["Ga", 0.8333, 0.6667, 0.1112], ["Ga", 0.8333, 0.1667, 0.1112], ["N", 0.1667, 0.6667, 0.125], ["N", 0.3333, 1.0, 0.125], ["N", 0.1667, 0.1667, 0.125], ["N", 0.3333, 0.5, 0.125], ["N", 0.5, 0.8333, 0.125], ["N", 0.5, 0.3333, 0.125], ["N", 0.6667, 0.6667, 0.125], ["N", 0.8333, 1.0, 0.125], ["N", 0.6667, 0.1667, 0.125], ["N", 0.8333, 0.5, 0.125], ["N", 0.0, 0.8333, 0.125], ["N", 1.0, 0.3333, 0.125], ["Ga", 0.1667, 0.6667, 0.1669], ["Ga", 0.3333, 1.0, 0.1669], ["Ga", 0.1667, 0.1667, 0.1669], ["Ga", 0.3333, 0.5, 0.1669], ["Ga", 0.5, 0.8333, 0.1669], ["Ga", 0.5, 0.3333, 0.1669], ["Ga", 0.6667, 0.6667, 0.1669], ["Ga", 0.8333, 1.0, 0.1669], ["Ga", 0.6667, 0.1667, 0.1669], ["Ga", 0.8333, 0.5, 0.1669], ["Ga", 0.0, 0.8333, 0.1669], ["Ga", 1.0, 0.3333, 0.1669], ["N", 0.0, 0.5, 0.1806], ["N", 0.1667, 0.8333, 0.1806], ["N", 0.0, 0.0, 0.1806], ["N", 0.1667, 0.3333, 0.1806], ["N", 0.3333, 0.6667, 0.1806], ["N", 0.3333, 0.1667, 0.1806], ["N", 0.5, 0.5, 0.1806], ["N", 0.6667, 0.8333, 0.1806], ["N", 0.5, 0.0, 0.1806], ["N", 0.6667, 0.3333, 0.1806], ["N", 0.8333, 0.6667, 0.1806], ["N", 0.8333, 0.1667, 0.1806], ["Ga", 0.0, 0.5, 0.2225], ["Ga", 0.1667, 0.8333, 0.2225], ["Ga", 0.0, 0.0, 0.2225], ["Ga", 0.1667, 0.3333, 0.2225], ["Ga", 0.3333, 0.6667, 0.2225], ["Ga", 0.3333, 0.1667, 0.2225], ["Ga", 0.5, 0.5, 0.2225], ["Ga", 0.6667, 0.8333, 0.2225], ["Ga", 0.5, 0.0, 0.2225], ["Ga", 0.6667, 0.3333, 0.2225], ["Ga", 0.8333, 0.6667, 0.2225], ["Ga", 0.8333, 0.1667, 0.2225], ["N", 0.1667, 0.6667, 0.2362], ["N", 0.3333, 1.0, 0.2362], ["N", 0.1667, 0.1667, 0.2362], ["N", 0.3333, 0.5, 0.2362], ["N", 0.5, 0.8333, 0.2362], ["N", 0.5, 0.3333, 0.2362], ["N", 0.6667, 0.6667, 0.2362], ["N", 0.8333, 1.0, 0.2362], ["N", 0.6667, 0.1667, 0.2362], ["N", 0.8333, 0.5, 0.2362], ["N", 0.0, 0.8333, 0.2362], ["N", 1.0, 0.3333, 0.2362], ["H", 0.3333, 1.0, 0.258], ["H", 0.1667, 0.1667, 0.258], ["H", 0.3333, 0.5, 0.258], ["H", 0.5, 0.8333, 0.258], ["H", 0.6667, 0.6667, 0.258], ["H", 0.6667, 0.1667, 0.258], ["H", 0.8333, 0.5, 0.258], ["H", 0.0, 0.8333, 0.258], ["H", 1.0, 0.3333, 0.258], ["O", 0.5718, 0.099, 0.6974], ["O", 0.8318, 0.3276, 0.6824], ["Ta", 0.7031, 0.8243, 0.6822], ["O", 0.8401, 0.6561, 0.9607], ["Ta", 0.4942, 0.0075, 0.9224], ["O", 0.8584, 0.187, 0.6411], ["O", 0.7347, 0.9985, 0.8185], ["Ta", 0.5428, 0.0454, 0.7373], ["O", 0.8613, 0.6501, 0.7439], ["O", 0.0197, 0.4664, 0.8556], ["O", 0.1909, 0.1039, 0.8021], ["O", 0.7416, 0.787, 0.8449], ["O", 0.3289, 0.171, 0.9608], ["O", 0.8452, 0.6335, 0.638], ["Ta", 0.1957, 0.5772, 0.771], ["O", 0.5428, 0.0143, 0.7808], ["O", 0.1717, 0.5136, 0.6828], ["O", 0.4957, 0.6804, 0.693], ["O", 0.6646, 0.0165, 0.926], ["Sn", 0.2547, 0.0776, 0.7164], ["Ta", 0.4874, 0.6853, 0.7422], ["O", 0.9499, 0.1247, 0.763], ["O", 0.4998, 0.9549, 0.8795], ["O", 0.7008, 0.3635, 0.9616], ["Ta", 0.7331, 0.6207, 0.8366], ["O", 0.1724, 0.8976, 0.8354], ["Ta", 0.1777, 0.6735, 0.9375], ["O", 0.2925, 0.6647, 0.9649], ["O", 0.5875, 0.4632, 0.8531], ["Ta", 0.0184, 0.3542, 0.6657], ["O", 0.3358, 0.8136, 0.9167], ["O", 0.2172, 0.7248, 0.8696], ["O", 0.5035, 0.8659, 0.7305], ["O", 0.1554, 0.6926, 0.7493], ["Ta", 0.0717, 0.0481, 0.7695], ["O", 0.9987, 0.4987, 0.9605], ["Ta", 0.5619, 0.8822, 0.8004], ["O", 0.9493, 0.6028, 0.6925], ["O", 0.018, 0.0029, 0.8539], ["Ta", 0.1579, 0.4019, 0.8416], ["O", 0.3465, 0.6657, 0.6382], ["O", 0.9034, 0.8742, 0.7808], ["O", 0.2955, 0.5458, 0.7399], ["Ta", 0.2099, 0.0916, 0.8419], ["O", 0.179, 0.439, 0.803], ["Sn", 0.3501, 0.336, 0.9425], ["O", 0.9754, 0.4756, 0.6407], ["O", 0.3937, 0.7124, 0.7792], ["Ta", 0.055, 0.9235, 0.6636], ["O", 0.4638, 0.7974, 0.8353], ["O", 0.9877, 0.9962, 0.6366], ["O", 0.1544, 0.3563, 0.6401], ["Ta", 0.0166, 0.8562, 0.9333], ["O", 0.1505, 0.866, 0.6388], ["O", 0.3959, 0.3418, 0.9019], ["O", 0.1422, 0.8111, 0.9609], ["O", 0.6764, 0.3077, 0.6415], ["O", 0.5286, 0.7293, 0.9], ["O", 0.873, 0.3825, 0.9138], ["Ta", 0.8205, 0.4969, 0.6647], ["O", 0.4677, 0.001, 0.9615], ["O", 0.742, 0.1887, 0.7424], ["Ta", 0.5339, 0.3159, 0.8833], ["O", 0.9756, 0.2403, 0.9024], ["O", 0.0072, 0.9755, 0.9609], ["O", 0.1382, 0.6518, 0.8063], ["O", 0.5524, 0.0202, 0.6385], ["O", 0.3355, 0.3897, 0.6861], ["Ta", 0.8133, 0.5039, 0.9362], ["O", 0.9965, 0.2485, 0.7017], ["Ta", 0.0113, 0.3378, 0.9368], ["O", 0.5528, 0.5685, 0.7549], ["O", 0.7335, 0.003, 0.6837], ["O", 0.4311, 0.2218, 0.6991], ["O", 0.4936, 0.5026, 0.9607], ["O", 0.8814, 0.2063, 0.9618], ["O", 0.5161, 0.1796, 0.911], ["O", 0.7046, 0.7821, 0.7257], ["Ta", 0.7548, 0.7129, 0.7614], ["O", 0.6481, 0.4709, 0.679], ["Sn", 0.0441, 0.7382, 0.7239], ["O", 0.0003, 0.6663, 0.9193], ["Ta", 0.6829, 0.1399, 0.6643], ["O", 0.6419, 0.8116, 0.7746], ["O", 0.9381, 0.2098, 0.8482], ["Ta", 0.9286, 0.2451, 0.7385], ["O", 0.0207, 0.4147, 0.7564], ["O", 0.4629, 0.4958, 0.6408], ["O", 0.3037, 0.5477, 0.8593], ["O", 0.3698, 0.2058, 0.6395], ["Ta", 0.0994, 0.7076, 0.8401], ["Ta", 0.6914, 0.854, 0.9205], ["O", 0.8754, 0.8237, 0.6834], ["O", 0.1424, 0.9661, 0.9081], ["Ta", 0.4553, 0.3371, 0.6688], ["Ta", 0.3487, 0.5524, 0.6671], ["O", 0.6618, 0.8198, 0.9593], ["O", 0.2007, 0.1817, 0.7442], ["O", 0.9049, 0.6382, 0.8469], ["O", 0.1707, 0.3335, 0.9577], ["O", 0.7057, 0.2887, 0.8673], ["O", 0.2092, 0.2653, 0.8469], ["O", 0.3923, 0.173, 0.8572], ["O", 0.3814, 0.048, 0.7429], ["O", 0.838, 0.8172, 0.9147], ["Ta", 0.8778, 0.3112, 0.8758], ["Ta", 0.8472, 0.9988, 0.8499], ["O", 0.7193, 0.6037, 0.7978], ["O", 0.7699, 0.9805, 0.8841], ["O", 0.147, 0.092, 0.6832], ["O", 0.0917, 0.9235, 0.7441], ["O", 0.6841, 0.4697, 0.9072], ["Ta", 0.4075, 0.7644, 0.8742], ["O", 0.1707, 0.8804, 0.6962], ["O", 0.6688, 0.8019, 0.643], ["O", 0.1559, 0.5149, 0.9178]]}, "definitions": "The barrier for holes is the channel's valence edge less the insulator's, and that for electrons is the insulator's conduction edge less the channel's. By our own rule, the glass's valence edge passes over one filled level for every 20 anions, which in oxides usually puts it 0.2 to 0.7 eV under the highest, and with nitrogen can put it further. Its conduction edge passes over up to as many empty levels that are spread over fewer than ten atoms.", "run_times": ["r²SCAN and HSE06 on the channel's crystal (4 atoms): 11 s on 16 vCPUs (Intel Xeon).", "melt, quench and vibrations of the glass with PET-MAD, 6 runs (100 atoms): 911 to 2,819 s each on 4 vCPUs (AMD EPYC, Intel Xeon).", "r²SCAN relaxation of the glass in the DFT code, 6 runs (100 atoms): 251 to 577 s each on 16 vCPUs (Intel Xeon).", "levels of the glass in the DFT code, once with HSE06 and twice with dielectric-dependent PBE0, 6 runs (100 atoms): 369 to 763 s each on 16 vCPUs (Intel Xeon).", "melt and quench of the insulator on the channel with PET-MAD, 10 runs (284 atoms): 1,287 to 4,388 s each on 16 vCPUs (AMD EPYC).", "r²SCAN relaxation of the stack in the DFT code, 10 runs (374 atoms): 562 to 1,865 s each on 16 vCPUs (Intel Xeon)."]}